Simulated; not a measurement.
{"formula": "TlCdBr3", "space_group": "Pnma", "property": "orbital make-up of the electronic states", "method": {"name": "r²SCAN+rVV10, with Löwdin's projections of the states", "program": "our DFT code", "known_error": "In our tests on 61 crystals, our DFT code and VASP agreed within 0.05 eV on a centre and 1 point on a share nine times in ten, but another choice of orbitals often changes a share by 10 to 60% of itself, and typically moves a centre by 0.1 eV, or by 0.3 for an early metal's d and 0.7 for a metal's p."}, "notes": ["Our DFT code projects the states on free atoms' orbitals, made orthogonal by Löwdin's method, and our own script averages over energy, so counts and shares are approximate.", "A shell's centre is the mean energy of the middle 80% of its filled states, over all its element's atoms, and its marks are the means around their 10% and 90% points. Its count includes its share of the bonds, so a formally empty shell has one too.", "In our tests against measurement (in arXiv:1505.05245 and arXiv:2007.11150), r²SCAN put the d states of Zn and Cd 1.6 to 3.2 eV too high.", "Energies are from the valence-band top, and states are counted down to −17 eV. A shell may have gaps between its marks, so its centre is a mean and needn't be a level. Weight in a distant band can pull a mark far out, and the centre too.", "The shares of the highest filled and the lowest empty state are means over any states that are degenerate with them. Those within 0.3 eV can differ, since a flatter band nearby can outweigh that state.", "These states are calculated without spin–orbit coupling, which would split Br 4p and Tl 6p.", "The remaining notes are on the crystal's structure and ground state.", "Without spin–orbit coupling, the gap in r²SCAN+rVV10 of a halide of Tl or Pb is typically about 10% too narrow.", "With spin–orbit coupling a gap in r²SCAN+rVV10 is usually too narrow, so it needn't be nearer the real one than the gap without."], "caution": "Some of these results are doubtful; see the notes after them.", "values": {"filled_shells": {"Tl 6s": {"electrons_per_atom": 2.0, "centre_eV": -3.53, "lower_mark_eV": -4.9, "upper_mark_eV": -0.6}, "Tl 6p": {"electrons_per_atom": 0.8, "centre_eV": null, "lower_mark_eV": null, "upper_mark_eV": -1.3}, "Cd 4d": {"electrons_per_atom": 10.0, "centre_eV": -7.64, "lower_mark_eV": -7.8, "upper_mark_eV": -7.5}, "Br 4p": {"electrons_per_atom": 5.5, "centre_eV": -1.92, "lower_mark_eV": -4.0, "upper_mark_eV": -0.8}}, "shares_within_0.3_eV_of_the_valence_band_top_percent": {"Br 4p": 69, "Tl 6s": 29, "Tl 6p": 1, "Cd 4d": 1, "the rest": 1}, "shares_within_0.3_eV_of_the_conduction_band_bottom_percent": {"Tl 6p": 44, "Br 4p": 15, "Tl 6s": 1, "the rest": 41}, "shares_of_the_highest_filled_state_percent": {"Br 4p": 70, "Tl 6s": 27, "Tl 6p": 1, "Cd 4d": 1, "the rest": 1}, "shares_of_the_lowest_empty_state_percent": {"Br 4p": 19, "Tl 6p": 19, "Tl 6s": 1, "the rest": 61}}, "structure": {"cell": {"a": 9.331, "b": 4.115, "c": 15.331}, "sites": [["Tl", "4c", 0.0666, 0.25, 0.1758], ["Cd", "4c", 0.3333, 0.25, 0.9431], ["Br", "4c", 0.2093, 0.25, 0.7856], ["Br", "4c", 0.3361, 0.25, 0.5067], ["Br", "4c", 0.4744, 0.25, 0.1056]], "relaxed_in": "r²SCAN+rVV10", "starting_structure": "a measured one from the Crystallography Open Database"}, "ground_state": {"method": "r²SCAN+rVV10", "program": "our DFT code", "energy_above_hull_meV_per_atom": 0, "magnetic_order": "none"}, "notes_on_the_results": {"notes": ["Part of Tl 6p lies far down, among the s bands, which pull its lower mark down to −14.3 eV, and can pull its centre too, which comes out at −4.63 eV, so neither is given as a value.", "The rest of the states lies in shells that aren't named, such as most elements' outer s, or in no orbital, as between the atoms. At the conduction-band bottom it is so large that the named shells are a poor description. Most metals' empty p shells aren't projected on, so their neighbours' counts and shares take in part of that weight."]}, "run_times": {"this_property": ["Our DFT code, r²SCAN+rVV10 single point with density of states (20 atoms, 54 k-points, 336-point k-mesh for the density of states): 63 s on 16 vCPUs (AMD EPYC)."]}}